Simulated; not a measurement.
{"what": "the Ga 2p XPS line, atom by atom", "series": ["the Ga 2p line in this stack, by the atom's bonds and depth, with typical atoms of the commonest and the most unlike bondings"], "stack": "In₀.₅Ga₀.₅As on InP(001)", "model": "The clean cell has 192 atoms and is 11.8 × 11.8 Å in the plane. It repeats 19 Å of In₀.₅Ga₀.₅As and 16 Å of InP, with no vacuum. The cell is a coherent (001) superlattice of 19 Å of In₀.₅Ga₀.₅As and 16 Å of InP, with InP's r²SCAN lattice constant in the plane (a = 5.907 Å). The In₀.₅Ga₀.₅As is stretched by 0.3%. An alloy is ordered, so that each site's four neighbours have their sublattice's mean composition, and its band edges differ somewhat from a random one's. Both interfaces have In–As bonds. It was built from the ideal lattices, and r²SCAN relaxed its atoms and its period.", "method": "XPS binding energies by ΔSCF in VASP 6.6.1, with plane waves to 420 eV and PAW potentials, in the screened hybrid HSE06, the meta-GGA r²SCAN and the GGA PBEsol, each self-consistent. A binding energy is the total energy with one core electron taken from one atom, less the ground state's, with the atoms held. The valence electrons relax about the hole. The hole is spherical and has no spin, and the other core electrons are frozen, so there are no multiplets, spin–orbit splittings, satellites or widths. The structures were relaxed beforehand in our DFT code's HSE06. The runs have the one k-point (¼, ¼, ¼). The electron leaves the cell, and the hole's periodic images are removed by this study's own solution of Komsa and Pasquarello's model, with the layers' calculated optical permittivities. That leaves a lone hole at its nearest interface, with the thick layer on each side going on for ever, and with any layer of under 8.5 Å between them as it is. No layer has free carriers. The PAW files are As_GW, Ga_d, In_d and P_GW. VASP's warning from BRMIX comes once, as a charged cell's run starts from neutral atoms' densities, and is harmless there. Where mixing didn't settle, a run went on by direct minimisation, and any error from FEXCP is that first try's.", "known_errors": "Against measurements, this study's HSE06 values (r²SCAN's at metals) were off on average by 0.32 eV (28.4%) in 55 shifts of atoms at interfaces or defects (with the right sign in 50 of the 51 of 0.3 eV or more), 0.33 eV (12.1%) in 16 shifts between layers (with the right sign in 16 of the 16 of 0.3 eV or more) and 0.42 eV (42% of a typical shift of 1 eV) in 38 lines counted from another element's or from a metal's Fermi level. Our marks are 25% with nine right signs in ten for each of the first two groups, and 0.5 eV for the third. By those, the first misses. Without GeO₂'s values, whose miss led us to change Ge's PAW file, the first group was 0.29 eV (26.6%) off, and the first misses. 49 more measured values have no calculated one. A measured peak's assignment to a bonding is itself often inferred, and some were measured on another shell, as Ga's and Ge's 3d. Of the shifts in the first two groups, Ga's 6 were 0.39 eV (55%) off, too small. As a test of the frozen core, HSE06's shifts between gas molecules were set against all-electron ΔSCF in PySCF: Ga 2p was, on average over 2 shifts, 0.08 eV (5%) too large. In r²SCAN, a cell of twice the area moved six shifts in three clean stacks by up to 0.04 eV (4% of a shift of 1 eV), and a 4 × 4 mesh of k-points by up to 0.01. A shift between two layers includes this model's interface dipole. Its error can only be judged from the band offsets, which have the functional's own error too. In our DFT code's HSE06 its barrier for holes from In₀.₅Ga₀.₅As into InP, as a mean over its interfaces, is 0.11 eV (33%) over the median of 3 laboratories' measurements.", "conventions": "A shift is positive where the binding energy is higher, and counts from a layer's mean line in the clean stack: Ga 2p from that of the In₀.₅Ga₀.₅As. A mean line is that of the layer's regular inner atoms, with their mean initial state and the mean screening of up to three of them. A shift's initial-state part is that of the core's Kohn–Sham level in the ground state, and its final-state part is the rest, which comes from how the hole is screened. Each binding energy is calculated as a difference from the same line in a gas. A shift uses no measured value. The valence edge of In₀.₅Ga₀.₅As is its bulk's, at the layer's middle in the clean stack, in each functional's own bands, and a crystal's includes spin–orbit coupling. Its distance from this cell's last filled level is our DFT code's, with r²SCAN's for PBEsol. A measurement from the Fermi level is higher by that level's height over the edge. An IAO charge is an atom's charge in our DFT code's intrinsic atomic orbitals, in HSE06, without the hole. Atoms keep their numbers in the clean stack. A depth counts from the plane that divides two layers, which an interface's own atoms can lie on either side of. Interface 1 is the (001) interface of In₀.₅Ga₀.₅As under InP. Interface 2 is the (001) interface of InP under In₀.₅Ga₀.₅As.", "mean_lines": [{"line": "Ga 2p", "layer": "In₀.₅Ga₀.₅As", "inner_atoms": 16, "of_which_a_hole_counts_in_the_mean": 1, "shift_eV": "the zero", "Ga 2p binding energy from the valence edge of In₀.₅Ga₀.₅As, less that of gaseous GaCl₃ from the vacuum, eV": {"HSE06": -9.56, "r²SCAN": -9.34, "PBEsol": -9.07}, "standard_deviation_of_their_initial_state_shifts_in_PBEsol_eV": 0.01, "slope_of_the_layer's_initial_state_shifts_along_z_in_PBEsol_eV_per_nm": 0.0, "part of the line that is screening by the other layers, in the continuum model, eV": 0.0}], "atoms_with_a_hole": [{"atom": "Ga64", "place": "8.1 Å into the In₀.₅Ga₀.₅As from interface 1", "bonds_angstrom": {"As55": 2.488, "As52": 2.488, "As67": 2.488, "As72": 2.489}, "iao_charge": 0.11, "Ga 2p shift, eV": {"HSE06": 0.0, "r²SCAN": 0.01, "PBEsol": 0.01}, "parts_of_PBEsol's_shift_eV": {"initial_state": 0.01, "final_state": 0.0}}, {"atom": "Ga13", "place": "2.2 Å into the In₀.₅Ga₀.₅As from interface 2", "bonds_angstrom": {"As1": 2.476, "As5": 2.476, "As21": 2.484, "As17": 2.485}, "iao_charge": 0.11, "Ga 2p shift, eV": {"HSE06": 0.01, "r²SCAN": 0.01, "PBEsol": 0.01}, "parts_of_PBEsol's_shift_eV": {"initial_state": 0.0, "final_state": 0.01}}], "agreement_of_the_functionals_on_those_shifts": {"margin": 0.1, "all methods": {"on_each_atom's_sign": {"agree": 0, "disagree": 0, "too_close_to_tell": 2}, "on_each_pair's_order": {"agree": 0, "disagree": 0, "too_close_to_tell": 1}}, "r²SCAN against HSE06": {"on_each_atom's_sign": {"agree": 0, "disagree": 0, "too_close_to_tell": 2}, "on_each_pair's_order": {"agree": 0, "disagree": 0, "too_close_to_tell": 1}, "mean_difference": 0.005, "mean_absolute_difference_as_percent_of_the_mean_size": null, "mean_absolute_difference_in_changes_between_atoms_as_percent_of_their_mean_size": null}, "PBEsol against HSE06": {"on_each_atom's_sign": {"agree": 0, "disagree": 0, "too_close_to_tell": 2}, "on_each_pair's_order": {"agree": 0, "disagree": 0, "too_close_to_tell": 1}, "mean_difference": 0.005, "mean_absolute_difference_as_percent_of_the_mean_size": null, "mean_absolute_difference_in_changes_between_atoms_as_percent_of_their_mean_size": null}}, "PBEsol's initial-state shifts of all the Ga atoms, with no hole": [{"layer": "In₀.₅Ga₀.₅As", "bonded_to": "four As", "atoms": 24, "mean_eV": 0.0, "range_eV": [-0.01, 0.01]}], "median minutes for one hole on 32 CPUs, with each functional starting from the last one's orbitals": {"PBEsol": 6.2, "r²SCAN": 10.1, "HSE06": 38.5}, "run_times": ["single points of the ground state in VASP, in PBEsol, then r²SCAN, then HSE06 (192 atoms): 2,916 s on 32 vCPUs (Intel Xeon).", "single points with a core hole in VASP, in PBEsol, then r²SCAN, then HSE06, 2 runs (192 atoms): 2,812 to 3,762 s each on 32 vCPUs (AMD EPYC)."]}